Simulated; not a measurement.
{"material": "amorphous Ta₃₉Ti₃₃Zr₂₈ oxide", "nominal_atomic_percent": {"O": 68.7, "Ta": 12.21, "Ti": 10.33, "Zr": 8.76}, "how_its_cells_were_made": "The learned potential PET-MAD-S 1.6 cooled 6 melts of about 98 atoms (starting temperature 4100 to 4400 K) at 90 to 98 K/ps, with its pressure corrected to DFT's, to 45% of their starting temperature, and then to 300 K in a few ps. VASP, in r²SCAN+rVV10 without spin, then relaxed each glass's atoms and volume at 0 K. Springs kept the hot anions from pairing. So fast a quench leaves more disorder than a real glass has, and the composition may really crystallise or unmix.", "cell": "Number 1 of 6. One cell's values scatter about the glass's.", "atoms_in_the_cell": {"O": 68, "Ta": 12, "Ti": 10, "Zr": 9}, "structure": {"method": "A learned potential's quench, last relaxed in r²SCAN+rVV10 by our DFT code.", "cubic_cell_side_angstrom": 10.676, "positions_angstrom": {"O": [[9.04, 3.58, 2.98], [10.2, 1.43, 8.37], [9.47, 1.52, 1.14], [10.16, 9.02, 8.1], [7.07, 8.12, 2.29], [0.52, 8.9, 1.9], [9.94, 6.79, 6.13], [2.17, 7.15, 1.84], [6.77, 10.37, 0.7], [8.05, 0.07, 9.3], [7.95, 5.14, 6.89], [0.54, 3.45, 1.96], [5.07, 0.15, 2.5], [2.21, 3.16, 4.12], [4.77, 10.47, 6.35], [2.58, 0.35, 5.44], [9.0, 2.35, 5.12], [9.38, 7.97, 0.27], [9.59, 3.63, 10.06], [4.83, 6.7, 2.83], [0.52, 5.45, 0.52], [4.75, 3.79, 9.93], [2.04, 0.68, 8.08], [7.13, 4.57, 9.1], [4.21, 8.01, 7.45], [5.79, 1.92, 8.23], [3.2, 4.74, 1.52], [3.63, 8.63, 4.87], [7.92, 4.92, 1.0], [2.87, 10.16, 3.05], [6.14, 9.72, 4.41], [9.7, 6.26, 2.34], [5.65, 5.77, 0.67], [6.13, 7.23, 5.86], [3.01, 2.3, 1.67], [1.25, 1.97, 10.24], [3.05, 3.06, 7.27], [7.22, 1.3, 3.23], [2.57, 5.79, 6.97], [10.26, 10.41, 10.37], [6.08, 3.83, 2.73], [6.53, 3.11, 5.56], [4.33, 1.86, 4.4], [7.21, 2.25, 10.46], [4.4, 8.44, 0.54], [2.55, 9.19, 9.14], [2.06, 6.62, 4.66], [0.09, 4.48, 7.57], [4.47, 0.89, 10.65], [0.88, 2.31, 6.06], [3.66, 6.52, 9.78], [5.22, 4.91, 7.3], [1.98, 4.17, 9.48], [8.84, 10.07, 2.73], [5.41, 9.79, 8.81], [0.12, 8.64, 4.28], [0.42, 0.94, 3.17], [7.65, 5.65, 4.15], [8.32, 2.84, 7.79], [2.07, 10.47, 0.65], [8.29, 8.54, 5.74], [7.4, 8.33, 8.29], [1.43, 8.51, 6.53], [7.58, 0.3, 6.67], [0.18, 4.69, 4.81], [10.18, 0.06, 5.99], [4.26, 4.91, 4.72], [9.25, 6.56, 8.95]], "Ta": [[6.06, 0.64, 9.76], [7.46, 2.94, 3.86], [6.96, 10.01, 2.54], [6.48, 3.46, 7.4], [9.09, 1.64, 10.05], [9.15, 4.83, 8.51], [1.86, 3.59, 0.67], [3.93, 6.71, 1.19], [4.34, 10.54, 4.37], [10.27, 8.89, 6.03], [8.86, 8.82, 9.33], [7.92, 6.59, 5.71]], "Ti": [[3.48, 0.53, 1.5], [0.86, 5.8, 5.91], [9.02, 1.31, 6.68], [9.68, 4.62, 1.44], [0.08, 7.21, 1.21], [10.34, 10.63, 1.93], [1.32, 0.06, 9.73], [6.35, 4.09, 10.64], [4.12, 8.36, 9.35], [2.7, 2.2, 5.63]], "Zr": [[2.88, 9.72, 7.04], [3.63, 4.88, 8.51], [1.19, 2.69, 8.14], [1.91, 8.38, 3.52], [6.85, 6.2, 2.32], [6.41, 9.29, 6.67], [0.11, 2.77, 4.05], [4.04, 3.69, 3.27], [3.96, 6.65, 5.67]]}}, "density": {"method": "The volume that VASP's r²SCAN+rVV10 gave after the learned potential's quench.", "known_error": "It was 4% from the measured density (root mean square) in 45 oxide glasses and dense films.", "g_per_cm3": 6.22}, "thermal_conductivity": {"method": "Calculated by the harmonic theory of Allen and Feldman, in r²SCAN+rVV10 without spin, by our plane-wave PAW DFT code. That relaxed the cell's atoms again at its volume, to 0.003 eV/Å, and found its force constants by perturbation theory, at 500 eV and Γ. They were interpolated to 4×4×4 wavevectors, with the long-ranged forces of the Born charges. A mode's diffusivity sums its couplings to the others by the heat flux, and we gave that sum's delta function a Gaussian's standard deviation of 1.2 meV, which is four spacings of the lower half of the modes. The modes have Bose–Einstein statistics, and the structure is frozen at every temperature. Anharmonicity, the long free paths of sound waves, any electrons' heat and a film's interfaces are left out.", "known_error": "It usually reads low, and it failed its check on films. For about 55 bulk oxide glasses at room temperature, it gave a median 0.8 of the measured value, and 0.65 to 1.1 for eight in ten. About a quarter of those were measured as diffusivities, which we multiplied by our own heat capacities. For 19 oxide and nitride films the median was 0.8 too, but that range was 0.5 to 1.6, and it predicted the changes between one laboratory's films no better than assuming none. In–Zn and In–Ga–Zn oxides read 0.45 to 0.75, and no oxide of Hf or Zr could be checked. Other temperatures are nearly unchecked, and the cold values can be much lower still, as Si₃N₄'s was at 100 K.", "at_300_k_w_per_m_k": 0.884, "along_x_y_and_z_at_300_k_w_per_m_k": [0.875, 0.907, 0.871], "by_temperature_w_per_m_k": {"100 K": 0.422, "150 K": 0.593, "200 K": 0.72, "250 K": 0.815, "300 K": 0.884, "400 K": 0.975, "500 K": 1.03, "600 K": 1.06}}, "dielectric_response": {"method": "Perturbation theory in r²SCAN+rVV10 by our DFT code, on a shifted 2×2×2 mesh, with the ions' part from the harmonic modes at Γ. One soft mode can dominate that part in a cell.", "known_error": "These weren't themselves checked against measurements. In 356 oxide cells both constants were a median 2% above those of a method in VASP, whose static constant erred by about 25% against measured oxides. That one was 1.6 to 1.8 times too high for five of nine films with much La or Zr, and only 0.4 to 0.6 of the four highest measured constants, those of Nb₂O₅, SrTa₂O₆, LaLuO₃ and a bismuth borate.", "electronic_dielectric_constant": 4.88, "static_dielectric_constant": 23.8, "mean_born_charges_e": {"O": -2.57, "Ta": 6.22, "Ti": 5.0, "Zr": 5.58}}, "run_times": ["r²SCAN+rVV10 relaxation, perturbation theory with a field and Allen–Feldman sums in our DFT code (99 atoms): 672 s on 16 vCPUs (AMD EPYC)."]}